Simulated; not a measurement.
{"formula": "Ti3AlO", "space_group": "Pm-3m", "property": "electric field gradients and quadrupole couplings", "method": {"name": "r²SCAN", "program": "dft", "known_error": "In our tests on 74 crystals, none a known magnet or with a U, 83 quadrupole couplings lay typically 10% from the measured ones, but small ones can be far off, and in four salts with nearly degenerate d orbitals Fe's Mössbauer splittings were mostly 1.6 to 3 times too large."}, "notes": ["The gradients are for atoms at rest. Vzz is the tensor's principal value of largest size. A coupling is the size of eQVzz/h, for the isotope's tabulated quadrupole moment Q (Stone, IAEA, INDC(NDS)-0833, 2021).", "The gradients are those of the magnetic state, whose order, uneven filling of the orbitals or slight distortion can give a site a gradient or an asymmetry that the structure's symmetry forbids. Where it makes a site's atoms differ, the largest is given. An NQR line leaves out the hyperfine field of that order, which would split it."], "caution": "The crystal's structure or ground state is in some doubt; see the notes after the results.", "structure": {"cell": {"a": 4.107}, "sites": [["Ti", "3c", 0, 0.5, 0.5], ["Al", "1a", 0, 0, 0], ["O", "1b", 0.5, 0.5, 0.5]], "relaxed_in": "r²SCAN", "starting_structure": "a calculated one from the Open Quantum Materials Database"}, "values": {"sites": {"Ti": {"Vzz_1e21_V_per_m2": -3.14, "asymmetry": 0.0, "Vzz_axis": "along ⟨100⟩ (towards a neighbouring O)", "isotope": "49Ti", "quadrupole_coupling_size_MHz": 18.7, "highest_NQR_line_MHz": 4.02}, "Al": {"Vzz_1e21_V_per_m2": 0.0}, "O": {"Vzz_1e21_V_per_m2": 0.0}}}, "ground_state": {"method": "r²SCAN", "program": "dft", "energy_above_hull_meV_per_atom": 85, "magnetic_order": "ferromagnetic", "kind_of_order_is_decided_in_this_method": false}, "notes_on_the_results": {"notes": ["Among the atoms of Ti, Vzz lies along 3 different directions.", "The remaining notes are on the crystal's structure and ground state.", "Another structure of this formula, one from OQMD in space group Cmcm, lies 83 meV per atom below the crystal.", "The magnetic order is undecided, since the lowest states are too close to rank with confidence. DFT often gives a metal weak moments that the real one lacks, so this one's may not be real."]}, "run_times": {"this_property": ["r²SCAN single point with electric field gradients, 2 runs (5 atoms, spin-polarised): 19 s (2,916 k-points) and 32 s (5,488 k-points) on 4 vCPUs (AMD EPYC)."]}}